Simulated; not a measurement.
{"formula": "InAl3Sb4", "space_group": "P-43m", "property": "surface energy and band edges", "of": {"face": "(1 1 1)", "terminations": ["half a plane of Sb, with Sb at 0.12 Å beneath it as cut", "half a plane of Sb, with InAl3 at 2.68 Å beneath it as cut"]}, "method": {"name": "r²SCAN+rVV10 on a slab", "program": "dft"}, "notes": ["The cut leaves half of one plane on each side, and a face that ends in a whole plane can have very different values.", "The cut breaks 6.7 Al–Sb (2.68 Å) and 3.7 In–Sb (2.79 Å) bonds per nm², for the two new faces together.", "The slab's two sides differ, so its energy and stress are their means, and any pair of numbers is in the order of the terminations.", "The slab is bare and stoichiometric. A learned potential (PET-OMat) chose its cut.", "The values leave out spin–orbit coupling.", "The remaining notes are on the crystal's structure and ground state.", "Without spin–orbit coupling, a narrow gap in r²SCAN+rVV10 of a compound of Sb, Te, Hg or Tl can be too wide as well as too narrow.", "With spin–orbit coupling a gap in r²SCAN+rVV10 is usually too narrow, so it needn't be nearer the real one than the gap without."], "caution": "Some of these results are doubtful; see the notes after them.", "structure": {"cell": {"a": 6.245}, "sites": [["In", "1a", 0, 0, 0], ["Al", "3c", 0, 0.5, 0.5], ["Sb", "4e", 0.2582, 0.2582, 0.2582]], "relaxed_in": "r²SCAN+rVV10", "starting_structure": "an ordered model of a disordered alloy, made by putting other elements into a structure from the Materials Project or the Crystallography Open Database and relaxing it with the learned potential PET-OMat", "slab": {"atoms": 80, "thickness_A": 18.0, "surface_cell": {"a": 8.83, "b": 15.3, "gamma": 90.0}}}, "values": {"mean_surface_energy_J_per_m2": null, "ionisation_energy_eV": null, "electron_affinity_eV": null}, "ground_state": {"method": "r²SCAN+rVV10", "program": "dft", "energy_above_hull_meV_per_atom": 6, "magnetic_order": "none"}, "notes_on_the_results": {"notes": ["As cut, the slab has an electric field inside, from a polar cut or from charge that passes between its sides, and it wasn't relaxed. Another termination of this face needn't have one. Such a field tilts a slab's levels, and makes its energy depend on its thickness. So its figures are unreliable, and none is given as a value."], "on_the_method": {"known_error": "None applies, since it gives no value."}}, "run_times": {"this_property": ["The learned potential PET-OMat, first guess at the structure, which DFT may not use (8 atoms): 9 s on 4 vCPUs (AMD EPYC).", "The learned potential PET-OMat, screening and relaxations of candidate slabs, 4 runs (at most 128 atoms): from 56 s (1 face) to 3.4 min (9 faces) on 16 vCPUs (Intel Xeon), summing to 6.6 min.", "r²SCAN+rVV10 single point, 24 runs: from 14 s (24 atoms, 25 k-points, cell with vacuum) to 4.1 min (80 atoms, 28 k-points, cell with vacuum) on 16 vCPUs (AMD EPYC), summing to 22 min.", "r²SCAN+rVV10 single point, 16 runs: from 6 s (8 atoms, 4×4×4 k-mesh) to 74 s (8 atoms, 882 k-points) on 4 vCPUs (AMD EPYC), summing to 5.9 min.", "r²SCAN+rVV10 relaxation in a fixed cell, 8 runs (cell with vacuum): from 16 s (16 atoms, 9 k-points, 8 steps) to 70 s (48 atoms, 8 k-points, 7 steps) on 16 vCPUs (AMD EPYC), summing to 5.4 min.", "r²SCAN+rVV10 single point with band energies, 4 runs (cell with vacuum): from 26 s (24 atoms, 25 k-points, bands at 13 k-points) to 2.0 min (48 atoms, 15 k-points, bands at 17 k-points) on 16 vCPUs (AMD EPYC), summing to 4.9 min.", "r²SCAN+rVV10 single point with band energies, 2 runs (8 atoms, bands at 1 k-point): 7 s (54 k-points) and 7 s (32 k-points) on 4 vCPUs (AMD EPYC).", "HSE06 single point (8 atoms, 54 k-points): 11 s on 16 vCPUs (AMD EPYC).", "HSE06 single point, 4 runs (cell with vacuum): from 2.5 min (16 atoms, 9 k-points) to 19 min (32 atoms, 6 k-points) on 16 vCPUs (AMD EPYC), summing to 39 min.", "Together these used 21 vCPU-hours.", "These runs were for 8 cuts of its faces together."]}}